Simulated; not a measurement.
{"formula": "YAlO3", "space_group": "P6_3/mmc", "property": "relaxed structure and ground state", "method": {"name": "rVV10", "program": "VASP 6.6.1", "in_general": "The crystal is relaxed with density functional theory in VASP, a plane-wave PAW code, using rVV10, a nonlocal van der Waals functional, with spin. DFT starts from a learned potential's guess (PET-MAD or PET-OMat) where that lies near the starting structure, and from the starting structure too where the guess goes far. A few collinear magnetic orders are tried wherever a moment survives, and the relaxation keeps the starting symmetry unless such an order lowers it. All this is at 0 K, for perfectly ordered crystals, without zero-point energy, spin–orbit coupling or a Hubbard U. VASP gives the energies, forces and stresses, and our own optimiser moves the atoms and the cell, with the stress corrected for the finite cutoff.", "caveats": ["This hexagonal YAlO₃ follows an early report. A later study finds that compound to hold carbonate."]}, "structure": {"cell": {"a": 3.489, "c": 11.507}, "sites": [["Y", "2a", 0, 0, 0], ["Al", "2c", "1/3", "2/3", 0.25], ["O", "2b", 0, 0, 0.25], ["O", "4f", "1/3", "2/3", 0.0915]], "relaxed_in": "rVV10", "starting_structure": "a calculated one from the Materials Project", "before_relaxation": {"space_group": "P6_3/mmc", "cell": {"a": 3.489, "c": 11.484}, "sites": [["Y", "2a", 0, 0, 0], ["Al", "2c", "1/3", "2/3", 0.25], ["O", "2b", 0, 0, 0.25], ["O", "4f", "1/3", "2/3", 0.0917]]}}, "values": {"volume_Å3_per_atom": 12.13, "density_g_per_cm3": 4.49, "formation_energy_eV_per_atom": -3.453, "band_gap_eV": 3.41, "least_direct_gap_eV": 3.73, "magnetic_order": "none"}, "notes_on_the_results": {"notes": ["Relaxed YAlO₃: space group P6_3/mmc, 10 atoms in the primitive cell, 12.13 Å³ per atom, 4.49 g/cm³", "Neighbours: Y has 8 O (6 at 2.27 and 2 at 2.88 Å). Al has 5 O (2 at 1.82 and 3 at 2.01 Å) [AlO₅ trigonal bipyramid]. O1 has 3 Al at 2.01 Å and 2 Y at 2.88 Å. O2 has 1 Al at 1.82 Å and 3 Y at 2.27 Å. The shortest Y–Y distance is 3.49 Å, Al–Al 3.49 Å and Y–Al 3.51 Å.", "Formation energy: −3.453 eV per atom, from hcp Y (space group P6_3/mmc), fcc Al (space group Fm-3m) and O₂ molecules.", "Magnetism: no moments survive from a start with parallel spins.", "Band gap (rVV10): 3.41 eV, indirect, from K to Γ. The least direct gap is 3.73 eV, at Γ."]}, "run_times": {"this_calculation": ["The learned potential PET-MAD, first guess at the structure, which DFT may not use (10 atoms): 9 s on 4 vCPUs (Intel Xeon).", "VASP, rVV10 single point, 2 runs (10 atoms): 44 s (54 k-points, spin-polarised, light settings) and 58 s (243 k-points) on 16 vCPUs.", "The learned potential PET-OMat, finite-difference Hessian to precondition DFT's relaxation (10 atoms): 9 s on 4 vCPUs (Intel Xeon).", "VASP, rVV10 relaxation (10 atoms, 54 k-points, 3 steps): 42 s on 16 vCPUs (AMD EPYC).", "VASP, rVV10 single point with band energies (10 atoms, 98 k-points, bands at 64 k-points): 86 s on 16 vCPUs (AMD EPYC).", "Together these used 63 vCPU-minutes."]}}